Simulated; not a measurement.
{"formula": "Li2Cr3WO8", "space_group": "Cc", "property": "magnetic ground state among collinear orders", "method": {"name": "r²SCAN+U (U = 1 eV on Cr and 3 eV on W)", "program": "dft", "known_error": "On oxides and halides with a U in our tests, it told rightly whether a magnet has a net moment or is an antiferromagnet in 158 of 184, missed measured ordered moments by 0.3 μB on average, and gave an order to 10 of 11 that really have none. Its competing phases and elements may have used any of our builds. Put on one zero, their energies agreed within 0.13 meV per atom in nine of ten, but about one magnetic run in fifty ended in another state."}, "notes": ["The moments are spins alone, and a site's is that within a sphere whose radius is about 0.4 of its atom's shortest bond. That holds only a third to three quarters of a 4d or 5d ion's spin.", "A label such as Cr2 counts that element's sites, in the structure's order.", "The values with spin–orbit coupling rest on a further run, with no atom moved and the spins started along c. All the others leave it out.", "The gap in r²SCAN+U may be too narrow, but a U on Mo or W can also open a gap in a crystal that is really a metal.", "The magnetic orders were compared without spin–orbit coupling, which is strong on W, and can change which is lowest.", "With a U, an order of the d orbitals can distort a crystal far more than it really does."], "caution": "Some of these results are doubtful; see the notes after them.", "structure": {"cell": {"a": 5.82, "b": 10.148, "c": 9.522, "beta": 90.56}, "sites": [["Li", "4a", 0, 0.0016, 0], ["Li", "4a", 0.0001, 0.3335, 0.4107], ["Cr", "4a", 0.0042, 0.1702, 0.7216], ["Cr", "4a", 0.2466, 0.4146, 0.7221], ["Cr", "4a", 0.2558, 0.0835, 0.2205], ["W", "4a", 0.0007, 0.3342, 0.9954], ["O", "4a", 0.0009, 0.4822, 0.8497], ["O", "4a", 0.0016, 0.0013, 0.8162], ["O", "4a", 0.2237, 0.2611, 0.8478], ["O", "4a", 0.2435, 0.413, 0.101], ["O", "4a", 0.2458, 0.084, 0.6029], ["O", "4a", 0.2832, 0.2382, 0.3531], ["O", "4a", 0.4978, 0.3344, 0.6032], ["O", "4a", 0.4998, 0.1669, 0.1137]], "relaxed_in": "r²SCAN+U (U = 1 eV on Cr and 3 eV on W)", "starting_structure": "a calculated one from the Materials Project"}, "values": {"magnetic_order": "ferrimagnetic", "kind_of_order_is_decided_in_this_method": false, "net_moment_μB_per_formula_unit": 4.0, "magnetisation_T": 0.33, "site_moments_μB": {"Cr2": 2.41, "Cr1": 2.4, "Cr3": -2.36, "W": 0.45}, "with_spin_orbit": {"sizes_of_spin_moments_μB": {"Cr": 2.39, "W": 0.44}, "net_spin_moment_μB_per_formula_unit": 3.98}, "without_it_on_the_same_k_points": {"sizes_of_spin_moments_μB": {"Cr": 2.39, "W": 0.45}, "net_spin_moment_μB_per_formula_unit": 4.0}, "list_of_orders": [{"order": "the ground state's order (spins opposed in none of the Cr1–Cr2 pairs at 2.87 Å, all of the Cr2–Cr3 pairs at 2.89 Å, all of the Cr1–Cr3 pairs at 2.96 Å, none of the Cr1–W pairs at 3.63 Å and none of the Cr2–W pairs at 3.64 Å)", "energy_meV_per_magnetic_atom": -14.3}, {"order": "spins opposed in none of the Cr1–Cr2 pairs at 2.87 Å, all of the Cr2–Cr3 pairs at 2.89 Å, none of the Cr1–Cr3 pairs at 2.96 Å, none of the Cr1–W pairs at 3.63 Å and half of the Cr2–W pairs at 3.64 Å", "energy_meV_per_magnetic_atom": -13.1}, {"order": "spins opposed in all of the Cr1–Cr2 pairs at 2.87 Å, all of the Cr2–Cr3 pairs at 2.89 Å, all of the Cr1–Cr3 pairs at 2.96 Å, all of the Cr1–W pairs at 3.63 Å and half of the Cr2–W pairs at 3.64 Å", "energy_meV_per_magnetic_atom": -11.4}, {"order": "parallel spins", "energy_meV_per_magnetic_atom": 0}, {"order": "Cr opposed to W (spins opposed in none of the Cr1–Cr2 pairs at 2.87 Å, none of the Cr2–Cr3 pairs at 2.89 Å, none of the Cr1–Cr3 pairs at 2.96 Å, all of the Cr1–W pairs at 3.63 Å and all of the Cr2–W pairs at 3.64 Å)", "energy_meV_per_magnetic_atom": 12.1}]}, "ground_state": {"method": "r²SCAN+U", "program": "dft", "energy_above_hull_meV_per_atom": 19}, "notes_on_the_results": {"notes": ["By their coarse meshes of k-points, the list's energies can be several meV off.", "The crystal's relaxation began in space group P6_3mc with 28 atoms in the primitive cell, and didn't keep that symmetry.", "The lowest calculated mixture of competing phases rests on the fitted energy of W, with which that metal's compounds are usually off by 0.1 eV for each of its atoms, and seldom by over 0.3. Alloys and other metal-rich compounds of W are left out in r²SCAN+U, and one of them might lower the mixture.", "The magnetic order is undecided, since the lowest states are too close to rank with confidence. One of them has opposed spins and no net moment, and the values are for another. Spins are opposed in all of the Cr2–Cr3 pairs at 2.86 Å and in all of the Cr1–Cr3 pairs at 2.89 Å.", "This is the lowest state found from 59 collinear starts. The list's distances and energies, per Cr or W atom, are from rougher runs with fewer k-points, on the structure relaxed from parallel spins. With the two compared states relaxed and with the full k-points, this state lies 17.3 meV per Cr or W atom below parallel spins. The gap depends on the order: in r²SCAN+U and on the same k-points, another state, with opposed spins and no net moment, has a gap that is 0.30 eV wider. The list leaves out further states, from −10.5 up.", "The electrons with a U may settle in several states, and this is the lowest that a search found in this cell. The orbitals with a U have less symmetry than the starting structure, and the atoms were free to follow. A run that starts from free atoms' orbitals, with high parallel spins, ends instead in a metal. That lies 23 meV per atom above the lowest state that a search of the orbitals finds, with both on a starting guess that a learned potential had relaxed and DFT hadn't."]}}